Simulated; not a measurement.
{"formula": "CsTiP2O7", "space_group": "P2_1/c", "property": "dielectric response", "method": {"name": "r²SCAN+U (U = 1.4 eV on Ti) finite displacements for the vibrations and the Born charges, by forces and Berry phases, and HSE06 perturbation theory for the electronic permittivity, at 0 K, in its magnetic order", "program": "dft", "known_error": "In our tests of this method on magnetic insulators in which HSE06 gave a value, most of them with a U, the electronic permittivity was typically 5% from the measured one (12 crystals, whose mean errors reached 10%), and the static one typically 7% (15, many measured at room temperature, whose mean errors reached 21%)."}, "notes": ["Perturbation theory here doesn't take r²SCAN with spin, so the electronic permittivity is HSE06's, on the same structure.", "The indices and the reflectance, at normal incidence, hold well below the gap and above the vibrations, and the polarisability is by Clausius and Mossotti's relation. A single permittivity is a mean over directions, and the single index and the reflectance follow from the mean electronic permittivity. The principal indices are listed lowest first, and the birefringence is their spread.", "Tensors have x along a and y in the plane of a and b, and a Born tensor is that of the atom at its site's listed position, with a row for each direction of the field. An element's sites are numbered in the structure's order.", "The listed frequencies are harmonic, at Γ and transverse, with each degenerate set given once. Stability away from Γ wasn't calculated.", "The remaining notes are on the crystal's structure and ground state.", "r²SCAN+U can choose the wrong magnetic order, or give one to a crystal that really has none.", "A U can give moments to a compound with one d electron that really has none, as it does the metal SrVO₃, and VO₂, whose ions really pair."], "caution": "The crystal's structure or ground state is in some doubt; see the notes after the results.", "structure": {"cell": {"a": 7.774, "b": 10.297, "c": 8.375, "beta": 104.73}, "sites": [["Cs", "4e", 0.1976, 0.1982, 0.0455], ["Ti", "4e", 0.2393, 0.6016, 0.2586], ["P", "4e", 0.1316, 0.5955, 0.8311], ["P", "4e", 0.4267, 0.6293, 0.6822], ["O", "4e", 0.0057, 0.0016, 0.7654], ["O", "4e", 0.0912, 0.7337, 0.7685], ["O", "4e", 0.1573, 0.5852, 0.0157], ["O", "4e", 0.3194, 0.5539, 0.797], ["O", "4e", 0.3215, 0.6036, 0.5054], ["O", "4e", 0.3896, 0.0699, 0.7747], ["O", "4e", 0.4357, 0.7276, 0.2277]], "relaxed_in": "r²SCAN+U (U = 1.4 eV on Ti)", "starting_structure": "a measured one from the Crystallography Open Database"}, "values": {"static_permittivity": 7.34, "electronic_permittivity": 2.75, "ionic_permittivity": 4.59, "refractive_index": 1.66, "principal_refractive_indices": [1.639, 1.65, 1.685], "birefringence": 0.046, "reflectance_below_the_gap": 0.061, "electronic_polarisability_Å3_per_formula_unit": 14.3, "static_permittivity_tensor": [[6.52, 0, -0.45], [0, 7.25, 0], [-0.45, 0, 8.25]], "electronic_permittivity_tensor": [[2.69, 0, 0.02], [0, 2.72, 0], [0.02, 0, 2.84]], "born_charges_e": [{"site": "Cs", "mean": 1.37, "tensor": [[1.44, -0.01, 0.12], [-0.01, 1.32, 0.1], [0.13, 0.12, 1.37]]}, {"site": "Ti", "mean": 4.1, "tensor": [[3.38, -0.15, 0.12], [0.22, 4.02, -0.15], [0.19, 0.01, 4.89]]}, {"site": "P1", "mean": 3.87, "tensor": [[3.59, 0.51, 0.1], [0.37, 3.76, 0.13], [-0.65, 0.01, 4.25]]}, {"site": "P2", "mean": 3.86, "tensor": [[4.0, -0.26, -0.26], [-0.55, 3.55, 0.2], [0.23, 0.26, 4.03]]}, {"site": "O1", "mean": -1.87, "tensor": [[-2.11, 0.91, -0.38], [0.95, -1.98, 0.36], [-0.23, 0.28, -1.52]]}, {"site": "O2", "mean": -1.84, "tensor": [[-1.42, -0.42, -0.04], [-0.33, -2.66, 0.27], [0.06, 0.4, -1.44]]}, {"site": "O3", "mean": -2.03, "tensor": [[-1.04, -0.07, 0.03], [-0.05, -1.16, -0.01], [0.12, 0.01, -3.9]]}, {"site": "O4", "mean": -1.81, "tensor": [[-2.68, -0.18, 0.77], [-0.09, -1.25, 0.12], [1.02, 0.13, -1.5]]}, {"site": "O5", "mean": -1.99, "tensor": [[-1.16, -0.01, -0.19], [-0.04, -1.17, -0.16], [-0.46, -0.27, -3.63]]}, {"site": "O6", "mean": -1.87, "tensor": [[-2.38, -0.95, -0.27], [-1.0, -1.98, -0.08], [-0.36, -0.12, -1.25]]}, {"site": "O7", "mean": -1.79, "tensor": [[-1.62, -0.55, 0], [-0.62, -2.46, 0.47], [-0.06, 0.49, -1.3]]}], "infrared_active_frequencies_cm-1": [49, 56, 71, 76, 84, 94, 104, 108, 121, 152, 163, 167, 172, 183, 193, 209, 220, 234, 236, 248, 272, 275, 300, 302, 304, 313, 315, 323, 326, 335, 360, 373, 387, 416, 421, 465, 471, 485, 489, 541, 548, 572, 576, 578, 579, 625, 627, 743, 756, 900, 902, 1026, 1026, 1063, 1064, 1081, 1087, 1100, 1100, 1112, 1117, 1220, 1229], "permittivity_that_each_adds": [0.13, 0.13, 0.28, 0.33, 0.04, 0.01, 0.26, 0.02, 0.01, 0.0, 0.05, 0.01, 0.01, 0.05, 0.0, 0.02, 0.0, 0.02, 0.03, 0.02, 0.06, 0.12, 0.27, 0.66, 0.01, 0.0, 0.13, 0.11, 0.45, 0.25, 0.1, 0.04, 0.0, 0.03, 0.01, 0.01, 0.0, 0.0, 0.02, 0.19, 0.0, 0.0, 0.03, 0.01, 0.0, 0.01, 0.0, 0.02, 0.01, 0.16, 0.0, 0.0, 0.0, 0.04, 0.02, 0.07, 0.01, 0.05, 0.09, 0.13, 0.02, 0.0, 0.01], "other_optical_frequencies_cm-1": [45, 52, 59, 60, 70, 72, 81, 96, 98, 106, 118, 126, 136, 153, 155, 168, 173, 188, 196, 206, 215, 229, 240, 279, 286, 293, 295, 309, 331, 332, 342, 347, 352, 357, 383, 385, 420, 422, 465, 471, 505, 514, 546, 548, 570, 577, 580, 587, 630, 631, 749, 755, 902, 904, 1027, 1028, 1065, 1073, 1084, 1086, 1100, 1100, 1108, 1117, 1120, 1221], "highest_polar_longitudinal_frequency_cm-1": 1243}, "ground_state": {"method": "r²SCAN+U", "program": "dft", "energy_above_hull_meV_per_atom": 0, "magnetic_order": "ferromagnetic", "kind_of_order_is_decided_in_this_method": false}, "notes_on_the_results": {"notes": ["Of the 4.59 that the ions add to the mean permittivity, 0.66 comes from the vibration at 302 cm⁻¹ (kinetic energy 63% Ti and 31% O) and 0.45 from that at 326 cm⁻¹ (60% O and 39% Ti). The lowest vibration that adds 0.1 or more is at 49 cm⁻¹ (89% Cs), and adds 0.13. The polar vibrations' mean frequency, weighted by what each adds and taken over inverse squares, is 130 cm⁻¹.", "The lowest optical vibration's kinetic energy is 99% Cs, and the highest one's 61% O and 39% P.", "The structure's symmetry forbids piezoelectricity.", "For comparison, the crystal was relaxed again and calculated wholly in PBEsol, with a U of 4 eV on Ti. Its volume there is the same. Its gap on the k-mesh is then 2.97 eV. That gives a mean electronic permittivity of 2.96 and a static one of 7.68, with the lowest vibration at 46 cm⁻¹. That relaxation, and any run in PBEsol with phonons or Berry phases, count in this record's times, but not in its values.", "The remaining notes are on the crystal's structure and ground state.", "The magnetic order is undecided, since the lowest states are too close to rank with confidence.", "The gap depends on the order: in r²SCAN+U and on the same k-points, another state, with opposed spins and no net moment, has a gap that is 0.09 eV wider."]}, "run_times": {"this_property": ["r²SCAN+U finite-difference Γ-point phonons with their ground state (44 atoms, 24 k-points, spin-polarised): 3.2 h on 16 vCPUs (Intel Xeon).", "r²SCAN+U single point with Berry-phase polarisation, 67 runs (44 atoms, 48 k-points, spin-polarised): 47 s to 4.0 min each on 16 vCPUs, summing to 2.5 h.", "HSE06 single point (44 atoms, 8 k-points, spin-polarised): 13 min on 16 vCPUs (Intel Xeon).", "HSE06 DFPT permittivity and Born charges with their ground state (44 atoms, 8 k-points, further k-points of its own for the field's response, spin-polarised): 17 min on 32 vCPUs (Intel Xeon).", "PBEsol+U single point, 3 runs (44 atoms, spin-polarised): from 13 s (16 k-points) to 49 s (60 k-points) on 16 vCPUs (Intel Xeon), summing to 95 s.", "PBEsol+U search for the lowest filling of the orbitals (44 atoms, 4 k-points, spin-polarised, light settings): 7.5 min on 4 vCPUs (Intel Xeon).", "PBEsol+U relaxation (44 atoms, 16 k-points, spin-polarised, 7 steps): 48 s on 16 vCPUs (Intel Xeon).", "PBEsol+U single point with band energies, 3 runs (44 atoms, 60 k-points, spin-polarised): from 70 s (bands at 9 k-points) to 1.9 min (bands at 25 k-points) on 16 vCPUs (Intel Xeon), summing to 4.5 min.", "PBEsol+U DFPT Γ-point phonons, permittivity and Born charges with their ground state (44 atoms, 24 k-points, spin-polarised): 3.5 h on 16 vCPUs (Intel Xeon).", "Together these used 161 vCPU-hours."]}}